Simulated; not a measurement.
{"formula": "RbCa2NpBr8", "space_group": "P2/m", "property": "orbital make-up of the electronic states", "method": {"name": "r²SCAN+U (U = 1 eV on Np), with Löwdin's projections of the states", "program": "dft", "known_error": "We haven't tested it with a U on an f shell, and without a U another choice of orbitals often changes a share by 10 to 60% of itself, and typically moves a centre by 0.1 eV, or by 0.3 for an early metal's d and 0.7 for a metal's p."}, "notes": ["The DFT code projects the states on free atoms' orbitals, made orthogonal by Löwdin's method, and our own script averages over energy, so counts and shares are approximate.", "A shell's centre is the mean energy of the middle 80% of its filled states, over all its element's atoms, and its marks are the means around their 10% and 90% points. Its count includes its share of the bonds, so a formally empty shell has one too.", "Energies are from the valence-band top, and states are counted down to −12 eV, or −17 for Rb 4p, Np 6d and Br 4p. A shell may have gaps between its marks, so its centre is a mean and needn't be a level. Weight in a distant band can pull a mark far out, and the centre too.", "The U lowers the filled states of the shell that it acts on and raises the empty ones, so these figures depend on its size.", "In reality the 5f states of Np are much changed by spin–orbit coupling and by correlation, which are left out, so their figures are only a rough guide.", "The shares of the highest filled and the lowest empty state are means over any states that are degenerate with them. Those within 0.3 eV can differ, since a flatter band nearby can outweigh that state.", "The rest of the states lies in shells that aren't named, such as most elements' outer s, or in no orbital, as between the atoms. Most metals' empty p shells aren't projected on, so their neighbours' counts and shares take in part of that weight.", "The empty d shell of Ca is projected on for the shares, and not for the counts.", "The d shells of Ca and Np are wide enough to take in part of the neighbours' states, so their weight in the filled states can be too high.", "These states are calculated without spin–orbit coupling, which would split Br 4p and Rb 4p.", "The remaining notes are on the crystal's structure and ground state.", "The ground state's moments on neptunium are the spins alone, without the orbital moments that spin–orbit coupling brings. The real moments on neptunium, and their order, may be quite different, or they may vanish.", "With spin–orbit coupling a gap in r²SCAN+U is usually too narrow, so it needn't be nearer the real one than the gap without.", "r²SCAN+U can choose the wrong magnetic order, or give one to a crystal that really has none."], "caution": "The crystal's structure or ground state is in some doubt; see the notes after the results.", "values": {"filled_shells": {"Rb 4p": {"electrons_per_atom": 6.0, "centre_eV": -9.72, "lower_mark_eV": -9.8, "upper_mark_eV": -9.7}, "Np 6d": {"electrons_per_atom": 1.7, "centre_eV": null, "lower_mark_eV": null, "upper_mark_eV": -2.0}, "Np 5f": {"electrons_per_atom": 4.2, "centre_eV": -0.35, "lower_mark_eV": -1.8, "upper_mark_eV": -0.1}, "Br 4p": {"electrons_per_atom": 5.6, "centre_eV": -2.16, "lower_mark_eV": -3.2, "upper_mark_eV": -1.3}}, "shares_within_0.3_eV_of_the_valence_band_top_percent": {"Np 5f": 86, "Br 4p": 12, "the rest": 1}, "shares_within_0.3_eV_of_the_conduction_band_bottom_percent": {"Np 5f": 95, "Br 4p": 2, "Ca 3d": 1, "the rest": 1}, "shares_of_the_highest_filled_state_percent": {"Np 5f": 79, "Br 4p": 21, "the rest": 1}, "shares_of_the_lowest_empty_state_percent": {"Np 5f": 97, "Ca 3d": 1, "Br 4p": 1, "the rest": 1}, "other_spins_edge_below_the_valence_band_top_eV": 0.95, "other_spins_edge_above_the_conduction_band_bottom_eV": 0.8, "top_and_bottom_have_opposite_spins": false}, "structure": {"cell": {"a": 6.842, "b": 9.098, "c": 7.062, "beta": 90.51}, "sites": [["Rb", "1a", 0, 0, 0], ["Ca", "2l", 0.5, 0.2452, 0.5], ["Np", "1b", 0, 0.5, 0], ["Br", "2m", 0.2699, 0, 0.6218], ["Br", "2n", 0.2625, 0.5, 0.6632], ["Br", "4o", 0.2577, 0.2821, 0.1635]], "relaxed_in": "r²SCAN+U (U = 1 eV on Np)", "starting_structure": "a calculated one from the Alexandria database"}, "ground_state": {"method": "r²SCAN+U", "program": "dft", "energy_above_hull_meV_per_atom": 64, "magnetic_order": "ferromagnetic", "kind_of_order_is_decided_in_this_method": false}, "notes_on_the_results": {"notes": ["Part of Np 6d lies far down, among the s bands, which pull its lower mark down to −14.5 eV, and can pull its centre too, which comes out at −4.41 eV, so neither is given as a value.", "The highest energy at which Rb 4p holds most of the states is −9.68 eV, and the next band begins 5.75 eV above that.", "The remaining notes are on the crystal's structure and ground state.", "The magnetic order is undecided, since the lowest states are too close to rank with confidence.", "The electrons with a U may settle in several states, and this is the lowest that a search found in this cell."]}, "run_times": {"this_property": ["r²SCAN+U single point with density of states, 2 runs (12 atoms, 48 k-points, 384-point k-mesh for the density of states, spin-polarised): 89 s to 1.8 min each on 16 vCPUs (Intel Xeon).", "Of these, the runs added for the analysis of the shells (methods run: r²SCAN+U) used 24 vCPU-minutes.", "Of these, the runs added for the analysis of the band edges (methods run: r²SCAN+U) used 28 vCPU-minutes.", "A calculation may also rest on runs that weren't added for it."]}}